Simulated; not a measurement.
{"formula": "DyAs", "space_group": "Fm-3m", "property": "phonon spectrum", "method": {"name": "harmonic phonons by finite displacements in r²SCAN", "program": "Our DFT code for the forces and phonopy 4.13 for the interpolation, with our own scripts for the force constants and sums", "known_error": "In our tests on crystals that r²SCAN makes metals without moments, the entropy at 298 K was typically 2% from the measured one and at worst 13% too low (13 crystals), the highest optical frequency at Γ, without any longitudinal shift, typically 4% and at worst 14% (14), and the zone's boundary wasn't tested."}, "notes": ["The force constants are from frozen waves at 6 distinct wavevectors, on a superlattice that is at least 11 Å across.", "The electrons are smeared by 0.15 eV, which weakens any anomaly that comes from the Fermi surface.", "The sums over the modes are given whether or not the crystal survives to each temperature, and leave out anharmonicity, thermal expansion and the electrons' part.", "The sums also lack the part of the 4f electrons that are held in the core.", "The k-points can move a metal's low modes far: in our tests a denser mesh raised one by half in one metal, and made a large imaginary one real in another.", "An instability that the Fermi surface causes between the calculated wavevectors could be missed, as could a weak one to a uniform strain.", "The Debye temperature is that of a Debye spectrum with the same mean frequency, and can lie far from the usual one, which rests on the sound waves.", "The dispersion's lines are in the reciprocal axes of the conventional cell, and run from Γ up to the wave that doubles the primitive cell. A point with * is interpolated, which is least sure for the lowest branches, and can make a real mode imaginary.", "Our tests of these vibrations against measurement had no crystal with a partly filled 4f shell in the core.", "The remaining notes are on the crystal's structure and ground state.", "Dy is calculated as trivalent, with its 4f electrons held in the core, so their moment and levels are left out. Its PAW file is pslibrary's, regenerated with an added f projector that was set by agreement with VASP."], "structure": {"cell": {"a": 5.803}, "sites": [["Dy", "4a", 0, 0, 0], ["As", "4b", 0.5, 0.5, 0.5]], "relaxed_in": "r²SCAN", "starting_structure": "a measured one from the Crystallography Open Database"}, "values": {"has_imaginary_modes": false, "highest_frequency_cm-1": 198, "optical_frequencies_at_gamma_cm-1": [158, 158, 158], "frequencies_at_zone_boundary_cm-1": {"X": [80, 80, 102, 155, 155, 185], "L": [96, 96, 157, 162, 162, 198]}, "dispersion_cm-1": {"(ζ, 0, 0)": {"ζ = 0": [0, 0, 0, 158, 158, 158], "ζ = 1/4*": [31, 31, 66, 161, 161, 174], "ζ = 1/2": [57, 57, 112, 164, 164, 190], "ζ = 3/4*": [74, 74, 119, 159, 159, 186], "ζ = 1": [80, 80, 102, 155, 155, 185]}, "(ζ, ζ, 0)": {"ζ = 0": [0, 0, 0, 158, 158, 158], "ζ = 1/4*": [44, 54, 86, 164, 166, 181], "ζ = 1/2": [78, 95, 136, 164, 176, 193], "ζ = 3/4*": [92, 97, 117, 164, 177, 185], "ζ = 1": [80, 80, 102, 155, 155, 185]}, "(ζ, ζ, ζ)": {"ζ = 0": [0, 0, 0, 158, 158, 158], "ζ = 1/8*": [32, 32, 54, 162, 162, 169], "ζ = 1/4*": [60, 60, 103, 166, 166, 188], "ζ = 3/8*": [84, 84, 141, 165, 165, 198], "ζ = 1/2": [96, 96, 157, 162, 162, 198]}}, "density_of_states": {"bin_width_cm-1": 10, "percent_of_modes": [0, 0, 0, 1, 1, 2, 3, 5, 8, 15, 2, 3, 5, 4, 2, 2, 24, 9, 9, 7]}, "mean_frequency_cm-1": 135, "mean_frequency_by_element_cm-1": {"Dy": 107, "As": 164}, "debye_temperature_of_the_mean_frequency_K": 260, "widest_gap_cm-1": 0, "zero_point_energy_meV_per_atom": 25.2, "vibrational_free_energy_meV_per_atom": {"50 K": 25, "100 K": 20, "200 K": -3, "298 K": -36, "600 K": -184, "1000 K": -440}, "vibrational_entropy_J_per_K_mol_atoms": {"50 K": 4.2, "100 K": 13.8, "200 K": 28.3, "298 K": 37.7, "600 K": 54.8, "1000 K": 67.4}, "isochoric_heat_capacity_J_per_K_mol_atoms": {"50 K": 9.0, "100 K": 18.2, "200 K": 22.9, "298 K": 24.0, "600 K": 24.7, "1000 K": 24.9}, "isochoric_specific_heat_at_298_K_J_per_g_K": 0.202, "mean_on_site_force_constant_N_per_m": {"Dy": 120, "As": 123}, "rms_displacement_along_one_axis_at_298_K_Å": {"Dy": 0.077, "As": 0.075}, "rms_displacement_along_one_axis_at_0_K_Å": {"Dy": 0.033, "As": 0.039}}, "ground_state": {"method": "r²SCAN", "program": "our DFT code", "energy_above_hull_meV_per_atom": 0, "magnetic_order_without_4f_moments": "none"}, "notes_on_the_results": {"notes": ["The zone's boundary is listed only where a wave doubles the cell. The softest mode there has 80% of its kinetic energy on Dy and 20% on As, and moves the atoms mostly across the wavevector. Dy moves furthest.", "The spectrum has no gap wider than 6 cm⁻¹."]}, "run_times": {"this_property": ["Our DFT code, r²SCAN single point (2 atoms, 6,912 k-points): 17 s on 4 vCPUs (Intel Xeon).", "Our DFT code, r²SCAN single point, 8 runs: from 18 s (2 atoms, 6,912 k-points) to 2.0 min (8 atoms, 1,728 k-points) on 16 vCPUs, summing to 7.5 min.", "phonopy, phonon spectrum and thermal properties from given force constants (2 atoms): 1 s on 4 vCPUs (Intel Xeon).", "phonopy, phonon density of states from given force constants (2 atoms): 1 s on 4 vCPUs (Intel Xeon).", "phonopy, phonon dispersion from given force constants (2 atoms): 2 s on 4 vCPUs (Intel Xeon).", "Together these used 2.0 vCPU-hours."]}}